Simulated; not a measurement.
{"formula": "CoNiSi", "space_group": "Pnma", "property": "electric field gradients and quadrupole couplings", "method": {"name": "r²SCAN", "program": "our DFT code", "known_error": "In our tests on 74 crystals, none a known magnet or with a U, 83 quadrupole couplings lay typically 10% from the measured ones, but small ones can be far off, and in four salts with nearly degenerate d orbitals Fe's Mössbauer splittings were mostly 1.6 to 3 times too large."}, "notes": ["The gradients are for atoms at rest. Vzz is the tensor's principal value of largest size. A coupling is the size of eQVzz/h, for the isotope's tabulated quadrupole moment Q (Stone, IAEA, INDC(NDS)-0833, 2021).", "The gradient at Ni is less sure than the known error says. In our repeats of gradients over 0.3 × 10²¹ V/m² that passed our other checks, our DFT code's and VASP's sizes differed by over a quarter at 17 of 48 sites of Ni and 12 of 44 of Ir, against 4% of all others.", "The gradients are those of the magnetic state, whose order, uneven filling of the orbitals or slight distortion can give a site a gradient or an asymmetry that the structure's symmetry forbids. Where it makes a site's atoms differ, the largest is given. An NQR line leaves out the hyperfine field of that order, which would split it.", "The remaining notes are on the crystal's structure and ground state.", "A crystal with this formula and space group has been made, but this one began from another, predicted structure, and needn't have the same arrangement of atoms.", "r²SCAN puts the magnetic metals Cr, Fe and Co too low in energy beside many of their compounds, so one that has been made can seem unstable, most of all where that element is among its competing phases.", "r²SCAN can give a metal moments that are too large, or that the real one lacks, and can choose the wrong order."], "caution": "Some of these results are doubtful; see the notes after them.", "structure": {"cell": {"a": 4.869, "b": 3.697, "c": 7}, "sites": [["Co", "4c", 0.1749, 0.25, 0.0649], ["Ni", "4c", 0.0384, 0.25, 0.7142], ["Si", "4c", 0.2097, 0.25, 0.3928]], "relaxed_in": "r²SCAN", "starting_structure": "a calculated one from the Alexandria database"}, "values": {"sites": {"Co": {"Vzz_1e21_V_per_m2": 1.88, "asymmetry": 0.14, "Vzz_axis": "at 79° to its shortest bond (to Si)", "isotope": "59Co", "quadrupole_coupling_size_MHz": 19.1, "highest_NQR_line_MHz": 4.09}, "Ni": {"Vzz_1e21_V_per_m2": -2.01, "asymmetry": 0.93, "isotope": "61Ni", "quadrupole_coupling_size_MHz": 7.86, "highest_NQR_line_MHz": 4.46}, "Si": {"Vzz_1e21_V_per_m2": 3.15, "asymmetry": 0.0}}}, "ground_state": {"method": "r²SCAN", "program": "our DFT code", "energy_above_hull_meV_per_atom": 16, "magnetic_order": "ferromagnetic"}, "notes_on_the_results": {"notes": ["Among the atoms of Co, Vzz lies along 2 different directions.", "By Löwdin's projections, Co's d orbitals hold 8.04 electrons, and dxy + dx²−y² − (dxz + dyz)/2 − dz² is +0.01, with z along the axis of Vzz. These counts move charge from anions to cations, so they compare only between sites with like neighbours, and to about 0.03 electron. A positive imbalance makes Vzz more positive, but uneven p orbitals, which aren't counted, often outweigh it.", "At Ni and Si, a coarser mesh of k-points may change the gradient by up to a quarter, or by 0.04 × 10²¹ V/m² where it is small.", "Where the asymmetry is near 1, Vzz's sign and axis say little.", "The remaining notes are on the crystal's structure and ground state.", "Another structure of this formula, one from the Materials Project in space group Pnma too but with its atoms arranged differently, lies 10 meV per atom below the crystal."]}, "run_times": {"this_property": ["Our DFT code, r²SCAN single point with electric field gradients, 2 runs (12 atoms, spin-polarised): 33 s (700 k-points) and 1.9 min (1,512 k-points) on 16 vCPUs (Intel Xeon).", "Our DFT code, r²SCAN single point (12 atoms, 768 k-points, spin-polarised): 80 s on 16 vCPUs (Intel Xeon).", "Together these used 61 vCPU-minutes."]}}